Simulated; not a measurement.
{"formula": "K3Ta2AsSe11", "space_group": "Cc", "property": "the gap and the moments in a hybrid functional", "method": {"name": "a hybrid functional, starting from the crystal as relaxed in r²SCAN+rVV10", "program": "dft", "settings": {"hybrid": "B3LYP"}, "run_in": "B3LYP", "as_run": ["The DFT code calculated the crystal as relaxed in r²SCAN+rVV10, with no atom moved, in B3LYP, which has 20% exact exchange at every range, with parameters fitted to molecules."], "in_general": "Bands and any moments are made self-consistent in the hybrid from the ground state's magnetic order, with atoms held and without spin–orbit coupling. The less a crystal screens, the more exact exchange it needs. In our tests against 125 nonmagnetic solids' measured gaps, HSE06 was mostly nearer where PBE0 gave under 5 eV, which averaged 0.5 too wide. PBE0 was nearer above. Beyond 6.5 eV both fell short. The DFT code gives the levels and the moments, and our own scripts find the band edges among them."}, "notes": ["The DFT code calculated the crystal as relaxed in r²SCAN+rVV10, with no atom moved, in B3LYP, which has 20% exact exchange at every range, with parameters fitted to molecules."], "values": {"band_gap_by_B3LYP_in_eV": 2.37}, "structure": {"cell": {"a": 14.902, "b": 12.882, "c": 9.946, "beta": 100.61}, "sites": [["K", "4a", 0, 0.0674, 0], ["K", "4a", 0.1174, 0.417, 0.7547], ["K", "4a", 0.2431, 0.0751, 0.6626], ["Ta", "4a", 0.1988, 0.2286, 0.2728], ["Ta", "4a", 0.3832, 0.2921, 0.0878], ["As", "4a", 0.4604, 0.1495, 0.8173], ["Se", "4a", 0.0372, 0.1703, 0.6742], ["Se", "4a", 0.087, 0.3117, 0.0724], ["Se", "4a", 0.1174, 0.3497, 0.4268], ["Se", "4a", 0.1271, 0.076, 0.3299], ["Se", "4a", 0.2031, 0.2019, 0.0127], ["Se", "4a", 0.2986, 0.4656, 0.0264], ["Se", "4a", 0.3078, 0.4062, 0.2521], ["Se", "4a", 0.332, 0.248, 0.4838], ["Se", "4a", 0.3683, 0.1554, 0.2945], ["Se", "4a", 0.3915, 0.3159, 0.8284], ["Se", "4a", 0.395, 0.0922, 0.0123]], "relaxed_in": "r²SCAN+rVV10", "starting_structure": "a measured one from the Crystallography Open Database"}, "notes_on_the_results": {"notes": ["Band gap (B3LYP): 2.37 eV, indirect, from a point near k = (0.44, 0, 0.27) to a point near k = (0.85, 0, −0.58). At their nearest, the two edges' k-points lie 0.21 Å⁻¹ apart. The least direct gap is 2.42 eV, at a point near k = (0.73, 0.07, −0.58). r²SCAN+rVV10's own gap is 1.45 eV, from a point near k = (0, 0.65, 0) to a point near k = (0.85, 0, −0.58), and its least direct gap is 1.50 eV. Here k is in the reciprocal axes of the conventional cell."]}, "run_times": {"this_calculation": ["B3LYP single point with band energies (34 atoms, 9 k-points, bands at 8 k-points): 2.2 min on 32 vCPUs (AMD EPYC)."]}}